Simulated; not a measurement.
{"material": "amorphous SiO₂/largely crystalline HfO₂ with an oxide layer of V, at 3.6×10¹⁴ cations/cm²", "family": "thinner and thicker dipole layers between amorphous silica and largely crystalline hafnia", "design": {"dopant": "V", "codopant": null, "share": 50, "cations": 4}, "added_cations_1e14_per_cm2": {"V": 3.63}, "method": "Learned potentials made this structure. NEP89 quenched the two films, and PET-MAD relaxed them, and then, with every mass set to 25 u, melted the middle of the stack at 5000 K, held it at 3200 K for 4.5 ps, cooled it to 1400 K in 9 ps and then to 100 K, and relaxed it. r²SCAN at 500 eV (PAW, Γ point, dipole correction) then relaxed it for up to 12 steps, towards 0.12 eV/Å. Atoms tagged 0 stayed where the potentials put them, and those tagged 2 moved as one body. The undoped stacks' and crystalline oxides' values were calculated beforehand in the DFT code, with the same PAW files. A threshold shift is the vacuum step of a blank, which is the same stack with a layer of HfO₂, less this stack's. The blank's layer has as many cations as this one. What HSE06 adds to the blank is taken from a blank with eight. No cell was tested for whether bonds still join the silica to the hafnia.", "check_against_measurements": "At this dose the method failed its check. With La, Al and Y, mean shifts from the blank were 0.165 V off, where predicting no shift gives 0.166, though the three came out in the measured order. From the stack with no layer, which wasn't the check's zero, they were 0.05 V off. The measured values were interpolated or scaled from other doses, and the other elements and quantities are unchecked at this one. No measured shift was compared for V.", "limits": "There is no silicon channel, gate metal or fixed charge, and the layer was put at the interface by hand. The potentials have no explicit long-range electrostatics. PET-MAD's energies favour large dipoles more than r²SCAN's do, so it probably exaggerates differences between layers. The slab's free faces can set its gap. The melt's height is fixed by an assumed volume for each oxide, which the added thickness mostly repeats.", "note": "This is one small glass. Its step scatters from glass to glass by 0.6 to 1.2 V, depending on the layer, so only the mean of many is a prediction. A state's shares are as the DFT code divides it among the atoms, and another division would give other shares.", "zero_of_the_shifts": "The blank only adds HfO₂ to HfO₂, which should shift nothing, yet its vacuum step lies 0.21 ± 0.05 V from that of the stack with no layer, for an unknown cause. So the zero of these shifts is unsure by about that much, and those from the blank were mostly more negative than the measured ones. This layer's mean shift is negative from the blank and positive from the stack with no layer, so the calculation doesn't show which way it moves a threshold.", "threshold_shift_of_all_cells_V": {"mean": -0.183, "standard_error": 0.064, "cells": 127, "mean_from_the_stack_with_no_layer": 0.032}, "r2SCAN": {"vacuum_step_hafnia_less_silica_eV": -1.69, "slab_gap_eV": 2.708, "highest_filled_state_shares": {"O": 0.94, "Si": 0.0, "Hf": 0.05, "V": 0.0}, "lowest_empty_state_shares": {"O": 0.26, "Si": 0.0, "Hf": 0.04, "V": 0.7}, "threshold_shift_V": 0.377, "largest_force_left_eV_per_angstrom": 0.084, "dopants": {"V": {"effective_coordination_number": 4.06, "oxygen_bond_angstrom": 1.731, "share_of_its_oxygens_on_Si": 0.12, "share_of_its_oxygens_on_Hf": 0.81}}, "Si_O_Si_bridges": 46, "oxygens_on_one_Si": 4, "O_O_bonds": 0}, "structure_from_the_learned_potentials": {"cell_angstrom": [10.5, 10.5, 28.0], "elements": "O Si O Si O O O Si Si Si Si O O O O O O O Si O O O O O O O O Si Si O O O Si Si Si Si O O O O O Si O Si Si O O Si O O O Si Si Si O O Si O O O O O O O O O O Si Si O O Si O O O O Hf O Hf O Hf O O O O O O O Hf O O O O Hf O Hf Hf Hf Hf Hf O O O O O O O O Hf Hf O O O O O O O O Hf Hf O O Hf O Hf O O Hf O Hf O Hf O O Hf O Hf O Hf Hf O Hf O O O O O V O O O O O O V V O V", "tags": "11100011011101111000110011011101001011001111000111100000000100000100000112211211111112122112122122112222121111211122211212222222211211212212112211111111111111", "positions_angstrom": [[3.894, 7.258, 14.298], [3.643, 2.078, 11.911], [6.57, 2.446, 9.784], [8.991, 2.382, 6.261], [5.299, 9.043, 7.161], [9.316, 6.219, 5.176], [2.58, 0.99, 12.525], [9.282, 1.815, 11.024], [4.609, 7.704, 7.744], [1.801, 4.173, 12.885], [6.475, 2.656, 11.396], [1.776, 0.091, 10.205], [9.418, 9.768, 7.523], [9.948, 3.024, 10.184], [6.987, 5.59, 9.651], [1.902, 5.438, 13.842], [4.332, 5.054, 9.52], [3.86, 3.095, 8.049], [1.38, 1.75, 6.62], [6.755, 5.609, 5.168], [3.235, 3.534, 12.493], [4.514, 7.903, 9.34], [10.026, 8.776, 5.174], [5.055, 3.831, 5.909], [6.02, 4.194, 11.566], [7.982, 2.281, 11.943], [8.08, 2.36, 7.615], [3.956, 7.697, 10.858], [0.319, 4.384, 10.145], [2.332, 7.446, 10.756], [10.437, 7.407, 7.373], [10.424, 1.086, 11.897], [5.292, 5.45, 5.842], [2.692, 6.386, 6.192], [2.729, 1.01, 9.292], [8.342, 5.941, 8.801], [4.972, 6.531, 11.404], [9.738, 5.482, 9.566], [0.071, 2.704, 6.534], [8.96, 0.892, 5.557], [1.726, 4.244, 9.359], [1.331, 0.268, 11.753], [0.851, 4.588, 11.653], [0.817, 8.019, 11.126], [9.948, 10.167, 6.025], [8.339, 5.241, 7.36], [8.464, 3.611, 5.342], [7.531, 1.506, 8.872], [3.705, 9.929, 14.569], [1.052, 9.255, 12.192], [5.248, 1.808, 12.099], [4.161, 2.634, 6.527], [5.199, 0.071, 7.676], [8.218, 5.172, 5.742], [0.951, 0.298, 6.022], [2.693, 2.35, 5.855], [10.4, 7.28, 5.742], [2.547, 5.174, 7.286], [3.906, 0.121, 8.654], [10.471, 8.465, 9.77], [8.208, 7.57, 8.642], [5.4, 6.366, 7.208], [3.919, 6.022, 5.158], [6.625, 0.3, 8.383], [1.715, 1.569, 8.184], [3.351, 2.101, 10.317], [4.995, 1.237, 6.549], [9.597, 8.398, 8.373], [3.162, 4.442, 8.613], [3.12, 7.67, 7.086], [1.366, 6.71, 5.341], [5.618, 5.346, 10.5], [5.923, 9.809, 19.259], [1.744, 9.805, 22.837], [1.745, 6.307, 22.842], [0.592, 4.917, 18.256], [2.31, 1.226, 19.049], [1.743, 2.804, 22.838], [6.801, 7.994, 18.616], [8.677, 4.08, 17.714], [10.284, 2.86, 17.483], [3.207, 10.146, 18.152], [2.738, 8.139, 16.705], [0.822, 9.906, 16.023], [1.56, 1.559, 17.185], [4.149, 4.557, 20.828], [6.134, 8.763, 14.239], [9.399, 4.562, 20.827], [2.895, 8.056, 22.413], [9.166, 4.607, 13.71], [9.431, 2.17, 15.459], [9.403, 8.055, 20.829], [8.288, 9.42, 18.612], [2.892, 1.055, 22.41], [6.67, 1.058, 21.025], [2.502, 4.66, 18.713], [0.309, 9.805, 21.308], [5.56, 6.306, 21.312], [9.783, 6.09, 17.236], [2.117, 8.277, 18.593], [9.396, 1.061, 20.826], [1.424, 4.557, 21.023], [9.436, 9.809, 22.776], [9.434, 2.809, 22.778], [5.789, 6.256, 19.19], [9.437, 6.307, 22.784], [2.964, 5.118, 16.863], [8.433, 6.483, 15.687], [9.792, 6.537, 13.834], [6.983, 4.636, 18.634], [6.674, 4.558, 21.022], [9.179, 1.196, 17.954], [6.489, 2.763, 19.3], [2.582, 6.503, 19.273], [4.146, 1.056, 20.828], [6.996, 6.306, 22.841], [4.186, 9.808, 22.786], [0.865, 2.703, 19.267], [2.457, 6.454, 15.525], [8.141, 1.057, 22.41], [0.164, 4.299, 15.945], [4.186, 6.304, 22.781], [8.146, 8.056, 22.412], [1.429, 8.056, 21.022], [2.892, 4.554, 22.412], [6.993, 2.809, 22.839], [6.676, 8.055, 21.024], [5.556, 2.808, 21.312], [6.995, 9.805, 22.839], [7.328, 0.792, 18.897], [8.347, 7.847, 13.664], [5.557, 9.806, 21.313], [4.001, 1.856, 16.145], [0.851, 9.986, 19.148], [0.306, 2.807, 21.309], [6.193, 1.188, 17.316], [8.143, 4.557, 22.412], [1.42, 1.056, 21.021], [9.971, 9.802, 17.49], [0.308, 6.308, 21.312], [3.671, 2.753, 18.631], [2.657, 10.452, 16.211], [4.151, 8.062, 20.831], [4.183, 2.806, 22.78], [8.219, 6.477, 18.472], [6.46, 7.935, 16.688], [8.662, 9.197, 15.951], [10.07, 3.427, 14.598], [8.671, 0.874, 9.846], [0.21, 7.796, 17.999], [5.737, 3.992, 17.111], [4.23, 8.879, 11.953], [0.458, 6.853, 15.494], [10.477, 7.009, 12.042], [4.999, 2.447, 17.332], [4.54, 8.705, 13.736], [0.984, 2.97, 13.685], [7.631, 8.065, 15.297]]}, "structure_after_r2SCAN": {"cell_angstrom": [10.5, 10.5, 28.0], "elements": "O Si O Si O O O Si Si Si Si O O O O O O O Si O O O O O O O O Si Si O O O Si Si Si Si O O O O O Si O Si Si O O Si O O O Si Si Si O O Si O O O O O O O O O O Si Si O O Si O O O O Hf O Hf O Hf O O O O O O O Hf O O O O Hf O Hf Hf Hf Hf Hf O O O O O O O O Hf Hf O O O O O O O O Hf Hf O O Hf O Hf O O Hf O Hf O Hf O O Hf O Hf O Hf Hf O Hf O O O O O V O O O O O O V V O V", "tags": "11100011011101111000110011011101001011001111000111100000000100000100000112211211111112122112122122112222121111211122211212222222211211212212112211111111111111", "positions_angstrom": [[3.788, 7.563, 14.332], [3.598, 2.156, 11.893], [6.547, 2.455, 9.788], [8.991, 2.382, 6.261], [5.299, 9.043, 7.161], [9.316, 6.219, 5.176], [2.503, 1.103, 12.501], [9.257, 1.85, 11.055], [4.609, 7.704, 7.744], [1.809, 4.34, 12.872], [6.44, 2.685, 11.4], [1.758, 0.124, 10.208], [9.418, 9.768, 7.523], [9.982, 3.081, 10.314], [6.979, 5.609, 9.654], [2.049, 5.57, 13.839], [4.321, 5.07, 9.524], [3.86, 3.095, 8.049], [1.38, 1.75, 6.62], [6.755, 5.609, 5.168], [3.197, 3.614, 12.455], [4.477, 7.91, 9.334], [10.026, 8.776, 5.174], [5.055, 3.831, 5.909], [6.004, 4.23, 11.567], [7.946, 2.311, 11.955], [8.08, 2.36, 7.615], [3.904, 7.718, 10.846], [0.34, 4.44, 10.161], [2.284, 7.437, 10.762], [10.437, 7.407, 7.373], [10.367, 1.069, 11.921], [5.292, 5.45, 5.842], [2.692, 6.386, 6.192], [2.731, 1.018, 9.29], [8.342, 5.941, 8.801], [4.945, 6.576, 11.4], [9.74, 5.498, 9.554], [0.071, 2.704, 6.534], [8.96, 0.892, 5.557], [1.721, 4.222, 9.346], [1.296, 0.309, 11.745], [0.913, 4.809, 11.619], [0.79, 8.065, 11.122], [9.948, 10.167, 6.025], [8.339, 5.241, 7.36], [8.464, 3.611, 5.342], [7.516, 1.521, 8.874], [3.399, 10.197, 14.48], [1.078, 9.287, 12.196], [5.199, 1.86, 12.106], [4.161, 2.634, 6.527], [5.199, 0.071, 7.676], [8.218, 5.172, 5.742], [0.951, 0.298, 6.022], [2.693, 2.35, 5.855], [10.4, 7.28, 5.742], [2.547, 5.174, 7.286], [3.906, 0.121, 8.654], [10.471, 8.509, 9.758], [8.208, 7.57, 8.642], [5.4, 6.366, 7.208], [3.919, 6.022, 5.158], [6.625, 0.3, 8.383], [1.715, 1.569, 8.184], [3.351, 2.127, 10.297], [4.995, 1.237, 6.549], [9.597, 8.398, 8.373], [3.162, 4.442, 8.613], [3.12, 7.67, 7.086], [1.366, 6.71, 5.341], [5.604, 5.383, 10.502], [5.544, 10.225, 19.112], [1.327, 10.236, 22.689], [1.328, 6.738, 22.693], [0.191, 5.345, 18.11], [1.909, 1.619, 18.903], [1.325, 3.235, 22.689], [6.444, 8.414, 18.465], [8.297, 4.52, 17.517], [9.916, 3.294, 17.348], [2.81, 10.538, 18.028], [2.397, 8.491, 16.603], [0.496, 10.26, 15.886], [1.142, 1.927, 17.067], [3.732, 4.988, 20.679], [5.909, 9.251, 14.133], [8.981, 4.993, 20.678], [2.478, 8.486, 22.264], [8.961, 4.836, 13.556], [9.193, 2.474, 15.343], [8.985, 8.485, 20.68], [7.905, 9.861, 18.408], [2.474, 1.486, 22.262], [6.252, 1.488, 20.876], [2.088, 5.061, 18.662], [-0.108, 10.236, 21.16], [5.142, 6.737, 21.164], [9.41, 6.523, 17.1], [1.698, 8.676, 18.443], [8.978, 1.492, 20.677], [1.007, 4.988, 20.875], [9.018, 10.24, 22.628], [9.016, 3.24, 22.629], [5.407, 6.677, 19.035], [9.02, 6.737, 22.635], [2.638, 5.502, 16.848], [8.113, 6.855, 15.537], [9.42, 6.815, 13.726], [6.596, 5.061, 18.446], [6.256, 4.989, 20.873], [8.775, 1.652, 17.832], [6.116, 3.204, 19.148], [2.104, 6.916, 19.196], [3.728, 1.487, 20.679], [6.579, 6.737, 22.692], [3.769, 10.238, 22.637], [0.52, 3.161, 19.131], [2.203, 6.763, 15.43], [7.723, 1.488, 22.261], [-0.083, 4.614, 15.784], [3.769, 6.735, 22.632], [7.728, 8.487, 22.263], [1.012, 8.487, 20.873], [2.474, 4.985, 22.263], [6.576, 3.239, 22.69], [6.259, 8.486, 20.875], [5.138, 3.239, 21.163], [6.578, 10.236, 22.69], [6.922, 1.223, 18.742], [8.025, 8.162, 13.492], [5.14, 10.236, 21.164], [3.581, 2.27, 15.978], [0.443, 10.408, 19.012], [-0.111, 3.238, 21.16], [5.762, 1.607, 17.176], [7.726, 4.988, 22.263], [1.003, 1.487, 20.872], [9.601, 10.287, 17.322], [-0.109, 6.738, 21.163], [3.298, 3.142, 18.491], [2.313, 10.816, 16.071], [3.734, 8.493, 20.682], [3.766, 3.237, 22.632], [7.853, 6.897, 18.343], [6.179, 8.316, 16.53], [8.349, 9.624, 15.752], [9.888, 3.688, 14.453], [8.678, 0.938, 9.844], [-0.196, 8.241, 17.808], [5.353, 4.41, 16.935], [4.113, 8.968, 11.885], [0.202, 7.123, 15.278], [10.351, 7.133, 12.031], [4.58, 2.879, 17.16], [4.309, 9.006, 13.681], [0.864, 3.21, 13.639], [7.326, 8.478, 15.125]]}, "run_times": ["melt and quench of 2 cells with the learned potential PET-MAD, 64 runs (158 atoms): 4,164 to 5,514 s each on 4 vCPUs (AMD EPYC).", "r²SCAN relaxation, 128 runs (158 atoms): 107 to 878 s each on 16 vCPUs (AMD EPYC, Intel Xeon).", "HSE06 single point, 4 runs (158 atoms): 490 to 1,251 s each on 16 vCPUs (AMD EPYC, Intel Xeon)."]}